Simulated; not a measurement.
{"formula": "HfVSe4", "space_group": "C2/m", "property": "Bader charges", "method": {"name": "r²SCAN+rVV10, with Bader's analysis of the density", "program": "our DFT code", "known_error": "In our tests on over 100 crystals, our DFT code's and VASP's mean charges of an element differed by 0.01 e in the median, and by about 0.3 e at most, in perchlorates, where our DFT code's match a calculation with all the electrons."}, "notes": ["Sites are numbered by element in the order of the structure's list, and are given only where an element's atoms differ by 0.05 e or more.", "A Bader charge is not an oxidation state: in a salt it's usually smaller, and in an alloy it also counts how the atoms share the space.", "Our own script averages the atoms' charges, and gives any maximum of the density on a bond between two like atoms of a non-metal or metalloid to those atoms.", "Electrons between the atoms, as in an electride, count as an atom's unless the density has a maximum there.", "The values leave out spin–orbit coupling.", "The remaining notes are on the crystal's structure and ground state.", "Without a U, r²SCAN+rVV10 can turn an insulating sulfide or selenide with moments into a metal, as r²SCAN did GaV₄S₈ in our tests, though most such metals had no gap in HSE06 either.", "r²SCAN+rVV10 can give a metal moments that are too large, or that the real one lacks, and can choose the wrong order."], "caution": "The crystal's structure or ground state is in some doubt; see the notes after the results.", "structure": {"cell": {"a": 12.796, "b": 3.582, "c": 6.217, "beta": 98.8}, "sites": [["Hf", "2a", 0, 0, 0], ["V", "2d", 0, 0.5, 0.5], ["Se", "4i", 0.1204, 0, 0.3857], ["Se", "4i", 0.3743, 0, 0.1366]], "relaxed_in": "r²SCAN+rVV10", "starting_structure": "a calculated one from the Alexandria database"}, "values": {"mean_charges_e": {"Hf": 2.02, "V": 1.43, "Se": -0.86}, "charges_of_unlike_sites_e": {"Se1": -0.82, "Se2": -0.91}, "mean_basin_volumes_Å3": {"Hf": 12.8, "V": 10.2, "Se": 29.5}}, "ground_state": {"method": "r²SCAN+rVV10", "program": "our DFT code", "energy_above_hull_meV_per_atom": 61, "magnetic_order": "ferromagnetic", "kind_of_order_is_decided_in_this_method": false}, "notes_on_the_results": {"notes": ["The remaining notes are on the crystal's structure and ground state.", "The magnetic order is undecided, since the lowest states are too close to rank with confidence."]}, "run_times": {"this_property": ["Our DFT code, r²SCAN+rVV10 single point with Bader charges (6 atoms, 640 k-points, spin-polarised): 56 s on 16 vCPUs (Intel Xeon)."]}}